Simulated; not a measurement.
{"series": "A free film of monoclinic (P2₁/c) ZrO2 with (110) faces, 8 layers of cations thick, at its crystal's own lattice, with both faces ended alike", "what_changes": "the ending", "about": "These values are gathered from the members' own records, and the series may have further members that aren't given here. A pair of members is compared in the methods that have both. The methods disagree on it if two put it in opposite orders, each by more than any stated margin, and it's otherwise too close to tell if one is within that margin. Signs are counted likewise. A percentage is null where the mean size is within the margin. Agreement between methods doesn't show that they're right.", "quantities": [{"quantity": "the film's gap, in eV", "methods_and_checks": [{"for": ["bare"], "about": "Single points, in VASP unless another code is named, on r²SCAN+rVV10 structures that the learned potential PET-MAD searched, at 0 K with static nuclei. One-shot HSE06 is HSE06's energy and levels on r²SCAN+rVV10's orbitals, without self-consistency. The crystals' ionisation energies in HSE06, one-shot or self-consistent, against 9 from photoemission on oxides and GaN: 7% off on average (our mark is 10%), and 3 are too large in size; the changes between them are 71% off (mark 50%), and 24 of 27 go the right way. This missed our marks. A search with twice the effort, from another seed, found a lower form, by over 0.02 J/m², in 0 of 40 bare films that keep their phase. The largest gain was 0.00 J/m², or 0% of their mean surface energy. The records give the forms so found, but a film with no such start may have missed as much. One-shot gaps are wider than self-consistent ones by 10% in TiO2, 32% in CeO2, and within 5% of them in our other compounds that had both."}, {"for": ["1 × (H2O taken up) on each face", "2 × (H2O taken up) on each face", "3 × (H2O taken up) on each face", "4 × (H2O taken up) on each face", "5 × (H2O taken up) on each face", "1 × (HF taken up) on each face", "3 × (HF taken up) on each face", "1 × (HCl taken up) on each face", "3 × (HCl taken up) on each face", "1 × (NH3 taken up) on each face", "3 × (NH3 taken up) on each face", "1 × (O replaced by NH) on each face", "3 × (O replaced by NH) on each face"], "about": "Single points, in VASP unless another code is named, on r²SCAN+rVV10 structures that the learned potential PET-MAD searched, at 0 K with static nuclei. One-shot HSE06 is HSE06's energy and levels on r²SCAN+rVV10's orbitals, without self-consistency. The crystals' ionisation energies in HSE06, one-shot or self-consistent, against 9 from photoemission on oxides and GaN: 7% off on average (our mark is 10%), and 3 are too large in size; the changes between them are 71% off (mark 50%), and 24 of 27 go the right way. This missed our marks. A search with twice the effort, from another seed, found a lower form, by over 0.02 J/m², in 3 of 34 films with an ending or moved ions that keep their phase. The largest gain was 0.09 J/m², or 8% of their mean surface energy. The records give the forms so found, but a film with no such start may have missed as much. With hydrogen on the faces, the levels depend on which of several nearly tied arrangements is lowest. In 33 of our first 94 watered films with several forms, those within 0.1 eV of each other differed by over 0.5 eV in the vacuum's step, and by up to 1.9 eV, or 30% of an ionisation energy. One-shot gaps are wider than self-consistent ones by 10% in TiO2, 32% in CeO2, and within 5% of them in our other compounds that had both."}, {"for": ["1 × (O replaced by 2 F) on each face", "2 × (O replaced by 2 F) on each face", "3 × (O replaced by 2 F) on each face", "1 × (O replaced by 2 Cl) on each face", "1 × (3 O replaced by 2 N) on each face", "1 × (O added as a peroxide) on each face", "3 × (O added as a peroxide) on each face"], "about": "Single points, in VASP unless another code is named, on r²SCAN+rVV10 structures that the learned potential PET-MAD searched, at 0 K with static nuclei. One-shot HSE06 is HSE06's energy and levels on r²SCAN+rVV10's orbitals, without self-consistency. The crystals' ionisation energies in HSE06, one-shot or self-consistent, against 9 from photoemission on oxides and GaN: 7% off on average (our mark is 10%), and 3 are too large in size; the changes between them are 71% off (mark 50%), and 24 of 27 go the right way. This missed our marks. A search with twice the effort, from another seed, found a lower form, by over 0.02 J/m², in 3 of 34 films with an ending or moved ions that keep their phase. The largest gain was 0.09 J/m², or 8% of their mean surface energy. The records give the forms so found, but a film with no such start may have missed as much. One-shot gaps are wider than self-consistent ones by 10% in TiO2, 32% in CeO2, and within 5% of them in our other compounds that had both."}], "members": [{"member": "bare", "r²SCAN+rVV10": 4.19, "one-shot HSE06": 5.33, "HSE06": 5.18}, {"member": "1 × (H2O taken up) on each face", "r²SCAN+rVV10": 4.23, "one-shot HSE06": 5.44}, {"member": "2 × (H2O taken up) on each face", "r²SCAN+rVV10": 4.27, "one-shot HSE06": 5.47}, {"member": "3 × (H2O taken up) on each face", "r²SCAN+rVV10": 4.32, "one-shot HSE06": 5.5}, {"member": "4 × (H2O taken up) on each face", "note": "Some of its molecules are on no cation, and its levels depend on how those are turned, so they aren't compared."}, {"member": "5 × (H2O taken up) on each face", "note": "Some of its molecules are on no cation, and its levels depend on how those are turned, so they aren't compared."}, {"member": "1 × (HF taken up) on each face", "r²SCAN+rVV10": 4.27, "one-shot HSE06": 5.47}, {"member": "3 × (HF taken up) on each face", "r²SCAN+rVV10": 4.33, "one-shot HSE06": 5.51}, {"member": "1 × (HCl taken up) on each face", "r²SCAN+rVV10": 4.14, "one-shot HSE06": 5.3}, {"member": "3 × (HCl taken up) on each face", "r²SCAN+rVV10": 3.69, "one-shot HSE06": 4.78}, {"member": "1 × (NH3 taken up) on each face", "r²SCAN+rVV10": 4.22, "one-shot HSE06": 5.09}, {"member": "3 × (NH3 taken up) on each face", "note": "Some of its molecules are on no cation, and its levels depend on how those are turned, so they aren't compared."}, {"member": "1 × (O replaced by 2 F) on each face", "r²SCAN+rVV10": 4.25, "one-shot HSE06": 5.45}, {"member": "2 × (O replaced by 2 F) on each face", "r²SCAN+rVV10": 4.37, "one-shot HSE06": 5.55}, {"member": "3 × (O replaced by 2 F) on each face", "note": "It lies on another cut of the crystal than the one that breaks the fewest bonds, on which it ended higher or left its phase. Its cut leaves part of a rumpled layer on each face, so each of its layers here joins parts of two. Like films may lie on either cut, and a difference between them can be mainly due to that. The bare film that its change counts from lies on another cut of the crystal, so that change includes rearranging the film from one cut to the other. Its cut leaves two unlike faces.", "r²SCAN+rVV10": 4.34, "one-shot HSE06": 5.52}, {"member": "1 × (O replaced by 2 Cl) on each face", "r²SCAN+rVV10": 3.84, "one-shot HSE06": 4.96}, {"member": "1 × (O replaced by NH) on each face", "r²SCAN+rVV10": 3.9, "one-shot HSE06": 4.95, "HSE06": 4.81}, {"member": "3 × (O replaced by NH) on each face", "r²SCAN+rVV10": 3.72, "one-shot HSE06": 4.59, "HSE06": 4.48}, {"member": "1 × (3 O replaced by 2 N) on each face", "r²SCAN+rVV10": 3.25, "one-shot HSE06": 4.16, "HSE06": 4.1}, {"member": "1 × (O added as a peroxide) on each face", "r²SCAN+rVV10": 3.8, "one-shot HSE06": 5.14, "HSE06": 5.03}, {"member": "3 × (O added as a peroxide) on each face", "r²SCAN+rVV10": 3.33, "one-shot HSE06": 4.66}], "agreement": {"margin": 0.05, "all methods": {"on_each_member's_sign": {"agree": 18, "disagree": 0}, "on_each_pair's_order": {"agree": 120, "disagree": 3, "too_close_to_tell": 30}}, "one-shot HSE06 against r²SCAN+rVV10": {"on_each_member's_sign": {"agree": 18, "disagree": 0}, "on_each_pair's_order": {"agree": 120, "disagree": 3, "too_close_to_tell": 30}, "mean_difference": 1.13, "mean_absolute_difference_as_percent_of_the_mean_size": 28.2, "mean_absolute_difference_in_changes_between_members_as_percent_of_their_mean_size": 38.1}, "HSE06 against r²SCAN+rVV10": {"on_each_member's_sign": {"agree": 5, "disagree": 0}, "on_each_pair's_order": {"agree": 9, "disagree": 1}, "mean_difference": 0.948, "mean_absolute_difference_as_percent_of_the_mean_size": 25.1, "mean_absolute_difference_in_changes_between_members_as_percent_of_their_mean_size": 52.4}}}, {"quantity": "the crystal's ionisation energy through the film's faces, as their mean, in eV", "methods_and_checks": [{"for": ["bare"], "about": "Single points, in VASP unless another code is named, on r²SCAN+rVV10 structures that the learned potential PET-MAD searched, at 0 K with static nuclei. One-shot HSE06 is HSE06's energy and levels on r²SCAN+rVV10's orbitals, without self-consistency. The crystals' ionisation energies in HSE06, one-shot or self-consistent, against 9 from photoemission on oxides and GaN: 7% off on average (our mark is 10%), and 3 are too large in size; the changes between them are 71% off (mark 50%), and 24 of 27 go the right way. This missed our marks. A search with twice the effort, from another seed, found a lower form, by over 0.02 J/m², in 0 of 40 bare films that keep their phase. The largest gain was 0.00 J/m², or 0% of their mean surface energy. The records give the forms so found, but a film with no such start may have missed as much. One-shot gaps are wider than self-consistent ones by 10% in TiO2, 32% in CeO2, and within 5% of them in our other compounds that had both."}, {"for": ["1 × (H2O taken up) on each face", "2 × (H2O taken up) on each face", "3 × (H2O taken up) on each face", "4 × (H2O taken up) on each face", "5 × (H2O taken up) on each face", "1 × (HF taken up) on each face", "3 × (HF taken up) on each face", "1 × (HCl taken up) on each face", "3 × (HCl taken up) on each face", "1 × (NH3 taken up) on each face", "3 × (NH3 taken up) on each face", "1 × (O replaced by NH) on each face", "3 × (O replaced by NH) on each face"], "about": "Single points, in VASP unless another code is named, on r²SCAN+rVV10 structures that the learned potential PET-MAD searched, at 0 K with static nuclei. One-shot HSE06 is HSE06's energy and levels on r²SCAN+rVV10's orbitals, without self-consistency. The crystals' ionisation energies in HSE06, one-shot or self-consistent, against 9 from photoemission on oxides and GaN: 7% off on average (our mark is 10%), and 3 are too large in size; the changes between them are 71% off (mark 50%), and 24 of 27 go the right way. This missed our marks. A search with twice the effort, from another seed, found a lower form, by over 0.02 J/m², in 3 of 34 films with an ending or moved ions that keep their phase. The largest gain was 0.09 J/m², or 8% of their mean surface energy. The records give the forms so found, but a film with no such start may have missed as much. With hydrogen on the faces, the levels depend on which of several nearly tied arrangements is lowest. In 33 of our first 94 watered films with several forms, those within 0.1 eV of each other differed by over 0.5 eV in the vacuum's step, and by up to 1.9 eV, or 30% of an ionisation energy. One-shot gaps are wider than self-consistent ones by 10% in TiO2, 32% in CeO2, and within 5% of them in our other compounds that had both."}, {"for": ["1 × (O replaced by 2 F) on each face", "2 × (O replaced by 2 F) on each face", "3 × (O replaced by 2 F) on each face", "1 × (O replaced by 2 Cl) on each face", "1 × (3 O replaced by 2 N) on each face", "1 × (O added as a peroxide) on each face", "3 × (O added as a peroxide) on each face"], "about": "Single points, in VASP unless another code is named, on r²SCAN+rVV10 structures that the learned potential PET-MAD searched, at 0 K with static nuclei. One-shot HSE06 is HSE06's energy and levels on r²SCAN+rVV10's orbitals, without self-consistency. The crystals' ionisation energies in HSE06, one-shot or self-consistent, against 9 from photoemission on oxides and GaN: 7% off on average (our mark is 10%), and 3 are too large in size; the changes between them are 71% off (mark 50%), and 24 of 27 go the right way. This missed our marks. A search with twice the effort, from another seed, found a lower form, by over 0.02 J/m², in 3 of 34 films with an ending or moved ions that keep their phase. The largest gain was 0.09 J/m², or 8% of their mean surface energy. The records give the forms so found, but a film with no such start may have missed as much. One-shot gaps are wider than self-consistent ones by 10% in TiO2, 32% in CeO2, and within 5% of them in our other compounds that had both."}], "members": [{"member": "bare", "r²SCAN+rVV10": 6.08, "one-shot HSE06": 6.81, "HSE06": 6.74}, {"member": "1 × (H2O taken up) on each face", "r²SCAN+rVV10": 6.87, "one-shot HSE06": 7.6}, {"member": "2 × (H2O taken up) on each face", "r²SCAN+rVV10": 5.85, "one-shot HSE06": 6.58}, {"member": "3 × (H2O taken up) on each face", "r²SCAN+rVV10": 6.23, "one-shot HSE06": 6.96}, {"member": "4 × (H2O taken up) on each face", "note": "Some of its molecules are on no cation, and its levels depend on how those are turned, so they aren't compared."}, {"member": "5 × (H2O taken up) on each face", "note": "Some of its molecules are on no cation, and its levels depend on how those are turned, so they aren't compared."}, {"member": "1 × (HF taken up) on each face", "r²SCAN+rVV10": 7.65, "one-shot HSE06": 8.38}, {"member": "3 × (HF taken up) on each face", "r²SCAN+rVV10": 8.01, "one-shot HSE06": 8.74}, {"member": "1 × (HCl taken up) on each face", "r²SCAN+rVV10": 8.14, "one-shot HSE06": 8.87}, {"member": "3 × (HCl taken up) on each face", "r²SCAN+rVV10": 8.84, "one-shot HSE06": 9.57}, {"member": "1 × (NH3 taken up) on each face", "r²SCAN+rVV10": 4.87, "one-shot HSE06": 5.6}, {"member": "3 × (NH3 taken up) on each face", "note": "Some of its molecules are on no cation, and its levels depend on how those are turned, so they aren't compared."}, {"member": "1 × (O replaced by 2 F) on each face", "r²SCAN+rVV10": 8.32, "one-shot HSE06": 9.05}, {"member": "2 × (O replaced by 2 F) on each face", "r²SCAN+rVV10": 9.66, "one-shot HSE06": 10.39}, {"member": "3 × (O replaced by 2 F) on each face", "note": "It lies on another cut of the crystal than the one that breaks the fewest bonds, on which it ended higher or left its phase. Its cut leaves part of a rumpled layer on each face, so each of its layers here joins parts of two. Like films may lie on either cut, and a difference between them can be mainly due to that. The bare film that its change counts from lies on another cut of the crystal, so that change includes rearranging the film from one cut to the other. Its cut leaves two unlike faces.", "r²SCAN+rVV10": 9.34, "one-shot HSE06": 10.07}, {"member": "1 × (O replaced by 2 Cl) on each face", "r²SCAN+rVV10": 8.8, "one-shot HSE06": 9.53}, {"member": "1 × (O replaced by NH) on each face", "r²SCAN+rVV10": 5.82, "one-shot HSE06": 6.55, "HSE06": 6.47}, {"member": "3 × (O replaced by NH) on each face", "r²SCAN+rVV10": 5.42, "one-shot HSE06": 6.15, "HSE06": 6.02}, {"member": "1 × (3 O replaced by 2 N) on each face", "r²SCAN+rVV10": 5.89, "one-shot HSE06": 6.62, "HSE06": 6.5}, {"member": "1 × (O added as a peroxide) on each face", "r²SCAN+rVV10": 6.57, "one-shot HSE06": 7.3, "HSE06": 7.25}, {"member": "3 × (O added as a peroxide) on each face", "r²SCAN+rVV10": 7.89, "one-shot HSE06": 8.62}], "agreement": {"margin": 0.05, "all methods": {"on_each_member's_sign": {"agree": 18, "disagree": 0}, "on_each_pair's_order": {"agree": 149, "disagree": 0, "too_close_to_tell": 4}}, "one-shot HSE06 against r²SCAN+rVV10": {"on_each_member's_sign": {"agree": 18, "disagree": 0}, "on_each_pair's_order": {"agree": 150, "disagree": 0, "too_close_to_tell": 3}, "mean_difference": 0.73, "mean_absolute_difference_as_percent_of_the_mean_size": 10.1, "mean_absolute_difference_in_changes_between_members_as_percent_of_their_mean_size": 0.0}, "HSE06 against r²SCAN+rVV10": {"on_each_member's_sign": {"agree": 5, "disagree": 0}, "on_each_pair's_order": {"agree": 9, "disagree": 0, "too_close_to_tell": 1}, "mean_difference": 0.64, "mean_absolute_difference_as_percent_of_the_mean_size": 10.7, "mean_absolute_difference_in_changes_between_members_as_percent_of_their_mean_size": 8.2}}}, {"quantity": "the mean surface stress, in N/m", "methods_and_checks": [{"for": ["bare"], "about": "Single points, in VASP unless another code is named, on r²SCAN+rVV10 structures that the learned potential PET-MAD searched, at 0 K with static nuclei. One-shot HSE06 is HSE06's energy and levels on r²SCAN+rVV10's orbitals, without self-consistency. It hasn't been checked against measurements. A search with twice the effort, from another seed, found a lower form, by over 0.02 J/m², in 0 of 40 bare films that keep their phase. The largest gain was 0.00 J/m², or 0% of their mean surface energy. The records give the forms so found, but a film with no such start may have missed as much."}, {"for": ["1 × (H2O taken up) on each face", "2 × (H2O taken up) on each face", "3 × (H2O taken up) on each face", "4 × (H2O taken up) on each face", "5 × (H2O taken up) on each face", "1 × (HF taken up) on each face", "3 × (HF taken up) on each face", "1 × (HCl taken up) on each face", "3 × (HCl taken up) on each face", "1 × (NH3 taken up) on each face", "3 × (NH3 taken up) on each face", "1 × (O replaced by 2 F) on each face", "2 × (O replaced by 2 F) on each face", "3 × (O replaced by 2 F) on each face", "1 × (O replaced by 2 Cl) on each face", "1 × (O replaced by NH) on each face", "3 × (O replaced by NH) on each face", "1 × (3 O replaced by 2 N) on each face", "1 × (O added as a peroxide) on each face", "3 × (O added as a peroxide) on each face"], "about": "Single points, in VASP unless another code is named, on r²SCAN+rVV10 structures that the learned potential PET-MAD searched, at 0 K with static nuclei. One-shot HSE06 is HSE06's energy and levels on r²SCAN+rVV10's orbitals, without self-consistency. It hasn't been checked against measurements. A search with twice the effort, from another seed, found a lower form, by over 0.02 J/m², in 3 of 34 films with an ending or moved ions that keep their phase. The largest gain was 0.09 J/m², or 8% of their mean surface energy. The records give the forms so found, but a film with no such start may have missed as much."}], "members": [{"member": "bare", "r²SCAN+rVV10": -0.54}, {"member": "1 × (H2O taken up) on each face", "r²SCAN+rVV10": -0.8}, {"member": "2 × (H2O taken up) on each face", "r²SCAN+rVV10": 0.09}, {"member": "3 × (H2O taken up) on each face", "r²SCAN+rVV10": 0.64}, {"member": "4 × (H2O taken up) on each face", "note": "Some of its molecules are on no cation, and its levels depend on how those are turned, so they aren't compared.", "r²SCAN+rVV10": 0.39}, {"member": "5 × (H2O taken up) on each face", "note": "Some of its molecules are on no cation, and its levels depend on how those are turned, so they aren't compared.", "r²SCAN+rVV10": 0.31}, {"member": "1 × (HF taken up) on each face", "r²SCAN+rVV10": -0.45}, {"member": "3 × (HF taken up) on each face", "r²SCAN+rVV10": 0.34}, {"member": "1 × (HCl taken up) on each face", "r²SCAN+rVV10": -0.49}, {"member": "3 × (HCl taken up) on each face", "r²SCAN+rVV10": -1.57}, {"member": "1 × (NH3 taken up) on each face", "r²SCAN+rVV10": -0.88}, {"member": "3 × (NH3 taken up) on each face", "note": "Some of its molecules are on no cation, and its levels depend on how those are turned, so they aren't compared.", "r²SCAN+rVV10": 0.04}, {"member": "1 × (O replaced by 2 F) on each face", "r²SCAN+rVV10": 0.0}, {"member": "2 × (O replaced by 2 F) on each face", "r²SCAN+rVV10": -0.3}, {"member": "3 × (O replaced by 2 F) on each face", "note": "It lies on another cut of the crystal than the one that breaks the fewest bonds, on which it ended higher or left its phase. Its cut leaves part of a rumpled layer on each face, so each of its layers here joins parts of two. Like films may lie on either cut, and a difference between them can be mainly due to that. The bare film that its change counts from lies on another cut of the crystal, so that change includes rearranging the film from one cut to the other. Its cut leaves two unlike faces.", "r²SCAN+rVV10": 0.8}, {"member": "1 × (O replaced by 2 Cl) on each face", "r²SCAN+rVV10": -0.46}, {"member": "1 × (O replaced by NH) on each face", "r²SCAN+rVV10": -0.85}, {"member": "3 × (O replaced by NH) on each face", "r²SCAN+rVV10": -0.63}, {"member": "1 × (3 O replaced by 2 N) on each face", "r²SCAN+rVV10": 0.87}, {"member": "1 × (O added as a peroxide) on each face", "r²SCAN+rVV10": 0.62}, {"member": "3 × (O added as a peroxide) on each face", "r²SCAN+rVV10": -2.25}]}, {"quantity": "the mean surface energy of its two faces, against free H2O at 0 K, in J/m²", "methods_and_checks": ["Single points, in VASP unless another code is named, on r²SCAN+rVV10 structures that the learned potential PET-MAD searched, at 0 K with static nuclei. One-shot HSE06 is HSE06's energy and levels on r²SCAN+rVV10's orbitals, without self-consistency. r²SCAN+rVV10's adsorption energies of water, with no vibrations, against 10 heats measured on oxides' powders: 39% off on average (our mark is 25%), and 10 are too large in size; the changes between them are 59% off (mark 50%), and 26 of 33 go the right way. This missed our marks. r²SCAN+rVV10's adsorption energies of water and ammonia, with no vibrations, against 6 from thermal desorption off single faces of TiO2 and MgO: 24% off on average (our mark is 25%), and 5 are too large in size; the changes between them are 40% off (mark 50%), and 6 of 6 go the right way. This met our marks. r²SCAN+rVV10's surface energies with water, against 7 measured on powders: 62% off on average (our mark is 25%), and 0 are too large in size; the changes between them are 92% off (mark 50%), and 13 of 17 go the right way. This missed our marks. A search with twice the effort, from another seed, found a lower form, by over 0.02 J/m², in 3 of 34 films with an ending or moved ions that keep their phase. The largest gain was 0.09 J/m², or 8% of their mean surface energy. The records give the forms so found, but a film with no such start may have missed as much."], "members": [{"member": "1 × (H2O taken up) on each face", "r²SCAN+rVV10": 0.911, "r²SCAN": 0.746, "PBEsol": 0.655, "LDA": 0.693, "one-shot HSE06": 0.679}, {"member": "2 × (H2O taken up) on each face", "r²SCAN+rVV10": 0.287, "r²SCAN": 0.173, "PBEsol": 0.114, "LDA": 0.035, "one-shot HSE06": 0.17}, {"member": "3 × (H2O taken up) on each face", "r²SCAN+rVV10": -0.27, "r²SCAN": -0.31, "PBEsol": -0.346, "LDA": -0.624, "one-shot HSE06": -0.2}, {"member": "4 × (H2O taken up) on each face", "note": "Some of its molecules are on no cation, and its levels depend on how those are turned, so they aren't compared.", "r²SCAN+rVV10": -0.637, "r²SCAN": -0.622, "PBEsol": -0.686, "LDA": -1.103, "one-shot HSE06": -0.452}, {"member": "5 × (H2O taken up) on each face", "note": "Some of its molecules are on no cation, and its levels depend on how those are turned, so they aren't compared.", "r²SCAN+rVV10": -0.892, "r²SCAN": -0.841, "PBEsol": -0.942, "LDA": -1.476, "one-shot HSE06": -0.634}], "agreement": {"margin": 0.02, "all methods": {"on_each_member's_sign": {"agree": 5, "disagree": 0}, "on_each_pair's_order": {"agree": 10, "disagree": 0}}, "r²SCAN against r²SCAN+rVV10": {"on_each_member's_sign": {"agree": 5, "disagree": 0}, "on_each_pair's_order": {"agree": 10, "disagree": 0}, "mean_difference": -0.0506, "mean_absolute_difference_as_percent_of_the_mean_size": 12.8, "mean_absolute_difference_in_changes_between_members_as_percent_of_their_mean_size": 12.4}, "PBEsol against r²SCAN+rVV10": {"on_each_member's_sign": {"agree": 5, "disagree": 0}, "on_each_pair's_order": {"agree": 10, "disagree": 0}, "mean_difference": -0.121, "mean_absolute_difference_as_percent_of_the_mean_size": 20.2, "mean_absolute_difference_in_changes_between_members_as_percent_of_their_mean_size": 11.9}, "LDA against r²SCAN+rVV10": {"on_each_member's_sign": {"agree": 5, "disagree": 0}, "on_each_pair's_order": {"agree": 10, "disagree": 0}, "mean_difference": -0.375, "mean_absolute_difference_as_percent_of_the_mean_size": 62.5, "mean_absolute_difference_in_changes_between_members_as_percent_of_their_mean_size": 20.9}, "one-shot HSE06 against r²SCAN+rVV10": {"on_each_member's_sign": {"agree": 5, "disagree": 0}, "on_each_pair's_order": {"agree": 10, "disagree": 0}, "mean_difference": 0.0328, "mean_absolute_difference_as_percent_of_the_mean_size": 28.8, "mean_absolute_difference_in_changes_between_members_as_percent_of_their_mean_size": 28.3}}}, {"quantity": "the film's energy over the compound's usual crystal, against free H2O at 0 K, in meV per cation", "methods_and_checks": ["Single points, in VASP unless another code is named, on r²SCAN+rVV10 structures that the learned potential PET-MAD searched, at 0 K with static nuclei. One-shot HSE06 is HSE06's energy and levels on r²SCAN+rVV10's orbitals, without self-consistency. r²SCAN+rVV10's adsorption energies of water, with no vibrations, against 10 heats measured on oxides' powders: 39% off on average (our mark is 25%), and 10 are too large in size; the changes between them are 59% off (mark 50%), and 26 of 33 go the right way. This missed our marks. r²SCAN+rVV10's adsorption energies of water and ammonia, with no vibrations, against 6 from thermal desorption off single faces of TiO2 and MgO: 24% off on average (our mark is 25%), and 5 are too large in size; the changes between them are 40% off (mark 50%), and 6 of 6 go the right way. This met our marks. r²SCAN+rVV10's surface energies with water, against 7 measured on powders: 62% off on average (our mark is 25%), and 0 are too large in size; the changes between them are 92% off (mark 50%), and 13 of 17 go the right way. This missed our marks. A search with twice the effort, from another seed, found a lower form, by over 0.02 J/m², in 3 of 34 films with an ending or moved ions that keep their phase. The largest gain was 0.09 J/m², or 8% of their mean surface energy. The records give the forms so found, but a film with no such start may have missed as much."], "members": [{"member": "1 × (H2O taken up) on each face", "r²SCAN+rVV10": 274.0, "r²SCAN": 224.3, "PBEsol": 197.0, "LDA": 208.2, "one-shot HSE06": 204.3}, {"member": "2 × (H2O taken up) on each face", "r²SCAN+rVV10": 86.1, "r²SCAN": 51.9, "PBEsol": 34.4, "LDA": 10.6, "one-shot HSE06": 51.0}, {"member": "3 × (H2O taken up) on each face", "r²SCAN+rVV10": -81.3, "r²SCAN": -93.1, "PBEsol": -104.0, "LDA": -187.7, "one-shot HSE06": -60.2}, {"member": "4 × (H2O taken up) on each face", "note": "Some of its molecules are on no cation, and its levels depend on how those are turned, so they aren't compared.", "r²SCAN+rVV10": -191.6, "r²SCAN": -187.2, "PBEsol": -206.3, "LDA": -331.7, "one-shot HSE06": -136.0}, {"member": "5 × (H2O taken up) on each face", "note": "Some of its molecules are on no cation, and its levels depend on how those are turned, so they aren't compared.", "r²SCAN+rVV10": -268.2, "r²SCAN": -252.8, "PBEsol": -283.1, "LDA": -443.7, "one-shot HSE06": -190.6}], "agreement": {"margin": 3.0, "all methods": {"on_each_member's_sign": {"agree": 5, "disagree": 0}, "on_each_pair's_order": {"agree": 10, "disagree": 0}}, "r²SCAN against r²SCAN+rVV10": {"on_each_member's_sign": {"agree": 5, "disagree": 0}, "on_each_pair's_order": {"agree": 10, "disagree": 0}, "mean_difference": -15.2, "mean_absolute_difference_as_percent_of_the_mean_size": 12.8, "mean_absolute_difference_in_changes_between_members_as_percent_of_their_mean_size": 12.4}, "PBEsol against r²SCAN+rVV10": {"on_each_member's_sign": {"agree": 5, "disagree": 0}, "on_each_pair's_order": {"agree": 10, "disagree": 0}, "mean_difference": -36.2, "mean_absolute_difference_as_percent_of_the_mean_size": 20.1, "mean_absolute_difference_in_changes_between_members_as_percent_of_their_mean_size": 11.8}, "LDA against r²SCAN+rVV10": {"on_each_member's_sign": {"agree": 5, "disagree": 0}, "on_each_pair's_order": {"agree": 10, "disagree": 0}, "mean_difference": -113.0, "mean_absolute_difference_as_percent_of_the_mean_size": 62.5, "mean_absolute_difference_in_changes_between_members_as_percent_of_their_mean_size": 20.9}, "one-shot HSE06 against r²SCAN+rVV10": {"on_each_member's_sign": {"agree": 5, "disagree": 0}, "on_each_pair's_order": {"agree": 10, "disagree": 0}, "mean_difference": 9.9, "mean_absolute_difference_as_percent_of_the_mean_size": 28.8, "mean_absolute_difference_in_changes_between_members_as_percent_of_their_mean_size": 28.3}}}, {"quantity": "the energy of the change from the bare film, against free H2O at 0 K, in eV for each (H2O taken up)", "methods_and_checks": ["Single points, in VASP unless another code is named, on r²SCAN+rVV10 structures that the learned potential PET-MAD searched, at 0 K with static nuclei. One-shot HSE06 is HSE06's energy and levels on r²SCAN+rVV10's orbitals, without self-consistency. r²SCAN+rVV10's adsorption energies of water, with no vibrations, against 10 heats measured on oxides' powders: 39% off on average (our mark is 25%), and 10 are too large in size; the changes between them are 59% off (mark 50%), and 26 of 33 go the right way. This missed our marks. r²SCAN+rVV10's adsorption energies of water and ammonia, with no vibrations, against 6 from thermal desorption off single faces of TiO2 and MgO: 24% off on average (our mark is 25%), and 5 are too large in size; the changes between them are 40% off (mark 50%), and 6 of 6 go the right way. This met our marks. r²SCAN+rVV10's surface energies with water, against 7 measured on powders: 62% off on average (our mark is 25%), and 0 are too large in size; the changes between them are 92% off (mark 50%), and 13 of 17 go the right way. This missed our marks. A search with twice the effort, from another seed, found a lower form, by over 0.02 J/m², in 3 of 34 films with an ending or moved ions that keep their phase. The largest gain was 0.09 J/m², or 8% of their mean surface energy. The records give the forms so found, but a film with no such start may have missed as much."], "members": [{"member": "1 × (H2O taken up) on each face", "r²SCAN+rVV10": -1.925, "r²SCAN": -1.794, "PBEsol": -1.726, "LDA": -2.094, "one-shot HSE06": -1.667}, {"member": "2 × (H2O taken up) on each face", "r²SCAN+rVV10": -1.714, "r²SCAN": -1.587, "PBEsol": -1.513, "LDA": -1.838, "one-shot HSE06": -1.447}, {"member": "3 × (H2O taken up) on each face", "r²SCAN+rVV10": -1.589, "r²SCAN": -1.444, "PBEsol": -1.378, "LDA": -1.754, "one-shot HSE06": -1.261}, {"member": "4 × (H2O taken up) on each face", "note": "Some of its molecules are on no cation, and its levels depend on how those are turned, so they aren't compared.", "r²SCAN+rVV10": -1.413, "r²SCAN": -1.271, "PBEsol": -1.238, "LDA": -1.603, "one-shot HSE06": -1.097}, {"member": "5 × (H2O taken up) on each face", "note": "Some of its molecules are on no cation, and its levels depend on how those are turned, so they aren't compared.", "r²SCAN+rVV10": -1.253, "r²SCAN": -1.122, "PBEsol": -1.113, "LDA": -1.462, "one-shot HSE06": -0.965}], "agreement": {"margin": 0.03, "all methods": {"on_each_member's_sign": {"agree": 5, "disagree": 0}, "on_each_pair's_order": {"agree": 10, "disagree": 0}}, "r²SCAN against r²SCAN+rVV10": {"on_each_member's_sign": {"agree": 5, "disagree": 0}, "on_each_pair's_order": {"agree": 10, "disagree": 0}, "mean_difference": 0.135, "mean_absolute_difference_as_percent_of_the_mean_size": 8.6, "mean_absolute_difference_in_changes_between_members_as_percent_of_their_mean_size": 2.9}, "PBEsol against r²SCAN+rVV10": {"on_each_member's_sign": {"agree": 5, "disagree": 0}, "on_each_pair's_order": {"agree": 10, "disagree": 0}, "mean_difference": 0.185, "mean_absolute_difference_as_percent_of_the_mean_size": 11.7, "mean_absolute_difference_in_changes_between_members_as_percent_of_their_mean_size": 10.2}, "LDA against r²SCAN+rVV10": {"on_each_member's_sign": {"agree": 5, "disagree": 0}, "on_each_pair's_order": {"agree": 10, "disagree": 0}, "mean_difference": -0.171, "mean_absolute_difference_as_percent_of_the_mean_size": 10.9, "mean_absolute_difference_in_changes_between_members_as_percent_of_their_mean_size": 11.9}, "one-shot HSE06 against r²SCAN+rVV10": {"on_each_member's_sign": {"agree": 5, "disagree": 0}, "on_each_pair's_order": {"agree": 10, "disagree": 0}, "mean_difference": 0.291, "mean_absolute_difference_as_percent_of_the_mean_size": 18.5, "mean_absolute_difference_in_changes_between_members_as_percent_of_their_mean_size": 11.5}}}, {"quantity": "the mean surface energy of its two faces, against free HF at 0 K, in J/m²", "methods_and_checks": ["Single points, in VASP unless another code is named, on r²SCAN+rVV10 structures that the learned potential PET-MAD searched, at 0 K with static nuclei. One-shot HSE06 is HSE06's energy and levels on r²SCAN+rVV10's orbitals, without self-consistency. It hasn't been checked against measurements. A search with twice the effort, from another seed, found a lower form, by over 0.02 J/m², in 3 of 34 films with an ending or moved ions that keep their phase. The largest gain was 0.09 J/m², or 8% of their mean surface energy. The records give the forms so found, but a film with no such start may have missed as much."], "members": [{"member": "1 × (HF taken up) on each face", "r²SCAN+rVV10": 0.685, "r²SCAN": 0.499, "PBEsol": 0.454, "LDA": 0.543, "one-shot HSE06": 0.421}, {"member": "3 × (HF taken up) on each face", "r²SCAN+rVV10": -0.88, "r²SCAN": -0.968, "PBEsol": -0.895, "LDA": -1.098, "one-shot HSE06": -0.863}], "agreement": {"margin": 0.02, "all methods": {"on_each_member's_sign": {"agree": 2, "disagree": 0}, "on_each_pair's_order": {"agree": 1, "disagree": 0}}, "r²SCAN against r²SCAN+rVV10": {"on_each_member's_sign": {"agree": 2, "disagree": 0}, "on_each_pair's_order": {"agree": 1, "disagree": 0}, "mean_difference": -0.137, "mean_absolute_difference_as_percent_of_the_mean_size": 17.5, "mean_absolute_difference_in_changes_between_members_as_percent_of_their_mean_size": 6.3}, "PBEsol against r²SCAN+rVV10": {"on_each_member's_sign": {"agree": 2, "disagree": 0}, "on_each_pair's_order": {"agree": 1, "disagree": 0}, "mean_difference": -0.123, "mean_absolute_difference_as_percent_of_the_mean_size": 15.7, "mean_absolute_difference_in_changes_between_members_as_percent_of_their_mean_size": 13.8}, "LDA against r²SCAN+rVV10": {"on_each_member's_sign": {"agree": 2, "disagree": 0}, "on_each_pair's_order": {"agree": 1, "disagree": 0}, "mean_difference": -0.18, "mean_absolute_difference_as_percent_of_the_mean_size": 23.0, "mean_absolute_difference_in_changes_between_members_as_percent_of_their_mean_size": 4.9}, "one-shot HSE06 against r²SCAN+rVV10": {"on_each_member's_sign": {"agree": 2, "disagree": 0}, "on_each_pair's_order": {"agree": 1, "disagree": 0}, "mean_difference": -0.124, "mean_absolute_difference_as_percent_of_the_mean_size": 18.0, "mean_absolute_difference_in_changes_between_members_as_percent_of_their_mean_size": 18.0}}}, {"quantity": "the film's energy over the compound's usual crystal, against free HF at 0 K, in meV per cation", "methods_and_checks": ["Single points, in VASP unless another code is named, on r²SCAN+rVV10 structures that the learned potential PET-MAD searched, at 0 K with static nuclei. One-shot HSE06 is HSE06's energy and levels on r²SCAN+rVV10's orbitals, without self-consistency. It hasn't been checked against measurements. A search with twice the effort, from another seed, found a lower form, by over 0.02 J/m², in 3 of 34 films with an ending or moved ions that keep their phase. The largest gain was 0.09 J/m², or 8% of their mean surface energy. The records give the forms so found, but a film with no such start may have missed as much."], "members": [{"member": "1 × (HF taken up) on each face", "r²SCAN+rVV10": 206.0, "r²SCAN": 150.0, "PBEsol": 136.4, "LDA": 163.3, "one-shot HSE06": 126.5}, {"member": "3 × (HF taken up) on each face", "r²SCAN+rVV10": -264.6, "r²SCAN": -291.1, "PBEsol": -269.2, "LDA": -330.2, "one-shot HSE06": -259.5}], "agreement": {"margin": 3.0, "all methods": {"on_each_member's_sign": {"agree": 2, "disagree": 0}, "on_each_pair's_order": {"agree": 1, "disagree": 0}}, "r²SCAN against r²SCAN+rVV10": {"on_each_member's_sign": {"agree": 2, "disagree": 0}, "on_each_pair's_order": {"agree": 1, "disagree": 0}, "mean_difference": -41.2, "mean_absolute_difference_as_percent_of_the_mean_size": 17.5, "mean_absolute_difference_in_changes_between_members_as_percent_of_their_mean_size": 6.3}, "PBEsol against r²SCAN+rVV10": {"on_each_member's_sign": {"agree": 2, "disagree": 0}, "on_each_pair's_order": {"agree": 1, "disagree": 0}, "mean_difference": -37.1, "mean_absolute_difference_as_percent_of_the_mean_size": 15.8, "mean_absolute_difference_in_changes_between_members_as_percent_of_their_mean_size": 13.8}, "LDA against r²SCAN+rVV10": {"on_each_member's_sign": {"agree": 2, "disagree": 0}, "on_each_pair's_order": {"agree": 1, "disagree": 0}, "mean_difference": -54.1, "mean_absolute_difference_as_percent_of_the_mean_size": 23.0, "mean_absolute_difference_in_changes_between_members_as_percent_of_their_mean_size": 4.9}, "one-shot HSE06 against r²SCAN+rVV10": {"on_each_member's_sign": {"agree": 2, "disagree": 0}, "on_each_pair's_order": {"agree": 1, "disagree": 0}, "mean_difference": -37.2, "mean_absolute_difference_as_percent_of_the_mean_size": 18.0, "mean_absolute_difference_in_changes_between_members_as_percent_of_their_mean_size": 18.0}}}, {"quantity": "the energy of the change from the bare film, against free HF at 0 K, in eV for each (HF taken up)", "methods_and_checks": ["Single points, in VASP unless another code is named, on r²SCAN+rVV10 structures that the learned potential PET-MAD searched, at 0 K with static nuclei. One-shot HSE06 is HSE06's energy and levels on r²SCAN+rVV10's orbitals, without self-consistency. It hasn't been checked against measurements. A search with twice the effort, from another seed, found a lower form, by over 0.02 J/m², in 3 of 34 films with an ending or moved ions that keep their phase. The largest gain was 0.09 J/m², or 8% of their mean surface energy. The records give the forms so found, but a film with no such start may have missed as much."], "members": [{"member": "1 × (HF taken up) on each face", "r²SCAN+rVV10": -2.469, "r²SCAN": -2.388, "PBEsol": -2.211, "LDA": -2.454, "one-shot HSE06": -2.289}, {"member": "3 × (HF taken up) on each face", "r²SCAN+rVV10": -2.078, "r²SCAN": -1.972, "PBEsol": -1.818, "LDA": -2.134, "one-shot HSE06": -1.793}], "agreement": {"margin": 0.03, "all methods": {"on_each_member's_sign": {"agree": 2, "disagree": 0}, "on_each_pair's_order": {"agree": 1, "disagree": 0}}, "r²SCAN against r²SCAN+rVV10": {"on_each_member's_sign": {"agree": 2, "disagree": 0}, "on_each_pair's_order": {"agree": 1, "disagree": 0}, "mean_difference": 0.0935, "mean_absolute_difference_as_percent_of_the_mean_size": 4.1, "mean_absolute_difference_in_changes_between_members_as_percent_of_their_mean_size": 6.4}, "PBEsol against r²SCAN+rVV10": {"on_each_member's_sign": {"agree": 2, "disagree": 0}, "on_each_pair's_order": {"agree": 1, "disagree": 0}, "mean_difference": 0.259, "mean_absolute_difference_as_percent_of_the_mean_size": 11.4, "mean_absolute_difference_in_changes_between_members_as_percent_of_their_mean_size": 0.5}, "LDA against r²SCAN+rVV10": {"on_each_member's_sign": {"agree": 2, "disagree": 0}, "on_each_pair's_order": {"agree": 1, "disagree": 0}, "mean_difference": -0.0205, "mean_absolute_difference_as_percent_of_the_mean_size": 1.6, "mean_absolute_difference_in_changes_between_members_as_percent_of_their_mean_size": 18.2}, "one-shot HSE06 against r²SCAN+rVV10": {"on_each_member's_sign": {"agree": 2, "disagree": 0}, "on_each_pair's_order": {"agree": 1, "disagree": 0}, "mean_difference": 0.232, "mean_absolute_difference_as_percent_of_the_mean_size": 10.2, "mean_absolute_difference_in_changes_between_members_as_percent_of_their_mean_size": 26.9}}}, {"quantity": "the mean surface energy of its two faces, against free HCl at 0 K, in J/m²", "methods_and_checks": ["Single points, in VASP unless another code is named, on r²SCAN+rVV10 structures that the learned potential PET-MAD searched, at 0 K with static nuclei. One-shot HSE06 is HSE06's energy and levels on r²SCAN+rVV10's orbitals, without self-consistency. It hasn't been checked against measurements. A search with twice the effort, from another seed, found a lower form, by over 0.02 J/m², in 3 of 34 films with an ending or moved ions that keep their phase. The largest gain was 0.09 J/m², or 8% of their mean surface energy. The records give the forms so found, but a film with no such start may have missed as much."], "members": [{"member": "1 × (HCl taken up) on each face", "r²SCAN+rVV10": 0.708, "r²SCAN": 0.553, "PBEsol": 0.5, "LDA": 0.57, "one-shot HSE06": 0.471}, {"member": "3 × (HCl taken up) on each face", "r²SCAN+rVV10": -0.293, "r²SCAN": -0.263, "PBEsol": -0.318, "LDA": -0.577, "one-shot HSE06": -0.185}], "agreement": {"margin": 0.02, "all methods": {"on_each_member's_sign": {"agree": 2, "disagree": 0}, "on_each_pair's_order": {"agree": 1, "disagree": 0}}, "r²SCAN against r²SCAN+rVV10": {"on_each_member's_sign": {"agree": 2, "disagree": 0}, "on_each_pair's_order": {"agree": 1, "disagree": 0}, "mean_difference": -0.0625, "mean_absolute_difference_as_percent_of_the_mean_size": 18.5, "mean_absolute_difference_in_changes_between_members_as_percent_of_their_mean_size": 18.5}, "PBEsol against r²SCAN+rVV10": {"on_each_member's_sign": {"agree": 2, "disagree": 0}, "on_each_pair's_order": {"agree": 1, "disagree": 0}, "mean_difference": -0.116, "mean_absolute_difference_as_percent_of_the_mean_size": 23.3, "mean_absolute_difference_in_changes_between_members_as_percent_of_their_mean_size": 18.3}, "LDA against r²SCAN+rVV10": {"on_each_member's_sign": {"agree": 2, "disagree": 0}, "on_each_pair's_order": {"agree": 1, "disagree": 0}, "mean_difference": -0.211, "mean_absolute_difference_as_percent_of_the_mean_size": 42.2, "mean_absolute_difference_in_changes_between_members_as_percent_of_their_mean_size": 14.6}, "one-shot HSE06 against r²SCAN+rVV10": {"on_each_member's_sign": {"agree": 2, "disagree": 0}, "on_each_pair's_order": {"agree": 1, "disagree": 0}, "mean_difference": -0.0645, "mean_absolute_difference_as_percent_of_the_mean_size": 34.5, "mean_absolute_difference_in_changes_between_members_as_percent_of_their_mean_size": 34.5}}}, {"quantity": "the film's energy over the compound's usual crystal, against free HCl at 0 K, in meV per cation", "methods_and_checks": ["Single points, in VASP unless another code is named, on r²SCAN+rVV10 structures that the learned potential PET-MAD searched, at 0 K with static nuclei. One-shot HSE06 is HSE06's energy and levels on r²SCAN+rVV10's orbitals, without self-consistency. It hasn't been checked against measurements. A search with twice the effort, from another seed, found a lower form, by over 0.02 J/m², in 3 of 34 films with an ending or moved ions that keep their phase. The largest gain was 0.09 J/m², or 8% of their mean surface energy. The records give the forms so found, but a film with no such start may have missed as much."], "members": [{"member": "1 × (HCl taken up) on each face", "r²SCAN+rVV10": 212.8, "r²SCAN": 166.3, "PBEsol": 150.3, "LDA": 171.4, "one-shot HSE06": 141.7}, {"member": "3 × (HCl taken up) on each face", "r²SCAN+rVV10": -88.0, "r²SCAN": -79.0, "PBEsol": -95.5, "LDA": -173.5, "one-shot HSE06": -55.8}], "agreement": {"margin": 3.0, "all methods": {"on_each_member's_sign": {"agree": 2, "disagree": 0}, "on_each_pair's_order": {"agree": 1, "disagree": 0}}, "r²SCAN against r²SCAN+rVV10": {"on_each_member's_sign": {"agree": 2, "disagree": 0}, "on_each_pair's_order": {"agree": 1, "disagree": 0}, "mean_difference": -18.8, "mean_absolute_difference_as_percent_of_the_mean_size": 18.5, "mean_absolute_difference_in_changes_between_members_as_percent_of_their_mean_size": 18.5}, "PBEsol against r²SCAN+rVV10": {"on_each_member's_sign": {"agree": 2, "disagree": 0}, "on_each_pair's_order": {"agree": 1, "disagree": 0}, "mean_difference": -35.0, "mean_absolute_difference_as_percent_of_the_mean_size": 23.3, "mean_absolute_difference_in_changes_between_members_as_percent_of_their_mean_size": 18.3}, "LDA against r²SCAN+rVV10": {"on_each_member's_sign": {"agree": 2, "disagree": 0}, "on_each_pair's_order": {"agree": 1, "disagree": 0}, "mean_difference": -63.5, "mean_absolute_difference_as_percent_of_the_mean_size": 42.2, "mean_absolute_difference_in_changes_between_members_as_percent_of_their_mean_size": 14.7}, "one-shot HSE06 against r²SCAN+rVV10": {"on_each_member's_sign": {"agree": 2, "disagree": 0}, "on_each_pair's_order": {"agree": 1, "disagree": 0}, "mean_difference": -19.5, "mean_absolute_difference_as_percent_of_the_mean_size": 34.3, "mean_absolute_difference_in_changes_between_members_as_percent_of_their_mean_size": 34.3}}}, {"quantity": "the energy of the change from the bare film, against free HCl at 0 K, in eV for each (HCl taken up)", "methods_and_checks": ["Single points, in VASP unless another code is named, on r²SCAN+rVV10 structures that the learned potential PET-MAD searched, at 0 K with static nuclei. One-shot HSE06 is HSE06's energy and levels on r²SCAN+rVV10's orbitals, without self-consistency. It hasn't been checked against measurements. A search with twice the effort, from another seed, found a lower form, by over 0.02 J/m², in 3 of 34 films with an ending or moved ions that keep their phase. The largest gain was 0.09 J/m², or 8% of their mean surface energy. The records give the forms so found, but a film with no such start may have missed as much."], "members": [{"member": "1 × (HCl taken up) on each face", "r²SCAN+rVV10": -2.414, "r²SCAN": -2.258, "PBEsol": -2.1, "LDA": -2.389, "one-shot HSE06": -2.168}, {"member": "3 × (HCl taken up) on each face", "r²SCAN+rVV10": -1.607, "r²SCAN": -1.407, "PBEsol": -1.355, "LDA": -1.716, "one-shot HSE06": -1.249}], "agreement": {"margin": 0.03, "all methods": {"on_each_member's_sign": {"agree": 2, "disagree": 0}, "on_each_pair's_order": {"agree": 1, "disagree": 0}}, "r²SCAN against r²SCAN+rVV10": {"on_each_member's_sign": {"agree": 2, "disagree": 0}, "on_each_pair's_order": {"agree": 1, "disagree": 0}, "mean_difference": 0.178, "mean_absolute_difference_as_percent_of_the_mean_size": 8.9, "mean_absolute_difference_in_changes_between_members_as_percent_of_their_mean_size": 5.5}, "PBEsol against r²SCAN+rVV10": {"on_each_member's_sign": {"agree": 2, "disagree": 0}, "on_each_pair's_order": {"agree": 1, "disagree": 0}, "mean_difference": 0.283, "mean_absolute_difference_as_percent_of_the_mean_size": 14.1, "mean_absolute_difference_in_changes_between_members_as_percent_of_their_mean_size": 7.7}, "LDA against r²SCAN+rVV10": {"on_each_member's_sign": {"agree": 2, "disagree": 0}, "on_each_pair's_order": {"agree": 1, "disagree": 0}, "mean_difference": -0.042, "mean_absolute_difference_as_percent_of_the_mean_size": 3.3, "mean_absolute_difference_in_changes_between_members_as_percent_of_their_mean_size": 16.6}, "one-shot HSE06 against r²SCAN+rVV10": {"on_each_member's_sign": {"agree": 2, "disagree": 0}, "on_each_pair's_order": {"agree": 1, "disagree": 0}, "mean_difference": 0.302, "mean_absolute_difference_as_percent_of_the_mean_size": 15.0, "mean_absolute_difference_in_changes_between_members_as_percent_of_their_mean_size": 13.9}}}, {"quantity": "the mean surface energy of its two faces, against free NH3 at 0 K, in J/m²", "methods_and_checks": ["Single points, in VASP unless another code is named, on r²SCAN+rVV10 structures that the learned potential PET-MAD searched, at 0 K with static nuclei. One-shot HSE06 is HSE06's energy and levels on r²SCAN+rVV10's orbitals, without self-consistency. r²SCAN+rVV10's adsorption energies of water, with no vibrations, against 10 heats measured on oxides' powders: 39% off on average (our mark is 25%), and 10 are too large in size; the changes between them are 59% off (mark 50%), and 26 of 33 go the right way. This missed our marks. r²SCAN+rVV10's adsorption energies of water and ammonia, with no vibrations, against 6 from thermal desorption off single faces of TiO2 and MgO: 24% off on average (our mark is 25%), and 5 are too large in size; the changes between them are 40% off (mark 50%), and 6 of 6 go the right way. This met our marks. r²SCAN+rVV10's surface energies with water, against 7 measured on powders: 62% off on average (our mark is 25%), and 0 are too large in size; the changes between them are 92% off (mark 50%), and 13 of 17 go the right way. This missed our marks. A search with twice the effort, from another seed, found a lower form, by over 0.02 J/m², in 3 of 34 films with an ending or moved ions that keep their phase. The largest gain was 0.09 J/m², or 8% of their mean surface energy. The records give the forms so found, but a film with no such start may have missed as much."], "members": [{"member": "1 × (NH3 taken up) on each face", "r²SCAN+rVV10": 1.085, "r²SCAN": 0.929, "PBEsol": 0.796, "LDA": 0.84, "one-shot HSE06": 0.862}, {"member": "3 × (NH3 taken up) on each face", "note": "Some of its molecules are on no cation, and its levels depend on how those are turned, so they aren't compared.", "r²SCAN+rVV10": 0.338, "r²SCAN": 0.308, "PBEsol": 0.212, "LDA": 0.024, "one-shot HSE06": 0.341}], "agreement": {"margin": 0.02, "all methods": {"on_each_member's_sign": {"agree": 2, "disagree": 0}, "on_each_pair's_order": {"agree": 1, "disagree": 0}}, "r²SCAN against r²SCAN+rVV10": {"on_each_member's_sign": {"agree": 2, "disagree": 0}, "on_each_pair's_order": {"agree": 1, "disagree": 0}, "mean_difference": -0.093, "mean_absolute_difference_as_percent_of_the_mean_size": 13.1, "mean_absolute_difference_in_changes_between_members_as_percent_of_their_mean_size": 16.9}, "PBEsol against r²SCAN+rVV10": {"on_each_member's_sign": {"agree": 2, "disagree": 0}, "on_each_pair's_order": {"agree": 1, "disagree": 0}, "mean_difference": -0.207, "mean_absolute_difference_as_percent_of_the_mean_size": 29.2, "mean_absolute_difference_in_changes_between_members_as_percent_of_their_mean_size": 21.8}, "LDA against r²SCAN+rVV10": {"on_each_member's_sign": {"agree": 2, "disagree": 0}, "on_each_pair's_order": {"agree": 1, "disagree": 0}, "mean_difference": -0.279, "mean_absolute_difference_as_percent_of_the_mean_size": 39.3, "mean_absolute_difference_in_changes_between_members_as_percent_of_their_mean_size": 9.2}, "one-shot HSE06 against r²SCAN+rVV10": {"on_each_member's_sign": {"agree": 2, "disagree": 0}, "on_each_pair's_order": {"agree": 1, "disagree": 0}, "mean_difference": -0.11, "mean_absolute_difference_as_percent_of_the_mean_size": 15.9, "mean_absolute_difference_in_changes_between_members_as_percent_of_their_mean_size": 30.3}}}, {"quantity": "the film's energy over the compound's usual crystal, against free NH3 at 0 K, in meV per cation", "methods_and_checks": ["Single points, in VASP unless another code is named, on r²SCAN+rVV10 structures that the learned potential PET-MAD searched, at 0 K with static nuclei. One-shot HSE06 is HSE06's energy and levels on r²SCAN+rVV10's orbitals, without self-consistency. r²SCAN+rVV10's adsorption energies of water, with no vibrations, against 10 heats measured on oxides' powders: 39% off on average (our mark is 25%), and 10 are too large in size; the changes between them are 59% off (mark 50%), and 26 of 33 go the right way. This missed our marks. r²SCAN+rVV10's adsorption energies of water and ammonia, with no vibrations, against 6 from thermal desorption off single faces of TiO2 and MgO: 24% off on average (our mark is 25%), and 5 are too large in size; the changes between them are 40% off (mark 50%), and 6 of 6 go the right way. This met our marks. r²SCAN+rVV10's surface energies with water, against 7 measured on powders: 62% off on average (our mark is 25%), and 0 are too large in size; the changes between them are 92% off (mark 50%), and 13 of 17 go the right way. This missed our marks. A search with twice the effort, from another seed, found a lower form, by over 0.02 J/m², in 3 of 34 films with an ending or moved ions that keep their phase. The largest gain was 0.09 J/m², or 8% of their mean surface energy. The records give the forms so found, but a film with no such start may have missed as much."], "members": [{"member": "1 × (NH3 taken up) on each face", "r²SCAN+rVV10": 326.1, "r²SCAN": 279.3, "PBEsol": 239.3, "LDA": 252.4, "one-shot HSE06": 259.1}, {"member": "3 × (NH3 taken up) on each face", "note": "Some of its molecules are on no cation, and its levels depend on how those are turned, so they aren't compared.", "r²SCAN+rVV10": 101.5, "r²SCAN": 92.8, "PBEsol": 63.9, "LDA": 7.3, "one-shot HSE06": 102.6}], "agreement": {"margin": 3.0, "all methods": {"on_each_member's_sign": {"agree": 2, "disagree": 0}, "on_each_pair's_order": {"agree": 1, "disagree": 0}}, "r²SCAN against r²SCAN+rVV10": {"on_each_member's_sign": {"agree": 2, "disagree": 0}, "on_each_pair's_order": {"agree": 1, "disagree": 0}, "mean_difference": -27.8, "mean_absolute_difference_as_percent_of_the_mean_size": 13.0, "mean_absolute_difference_in_changes_between_members_as_percent_of_their_mean_size": 17.0}, "PBEsol against r²SCAN+rVV10": {"on_each_member's_sign": {"agree": 2, "disagree": 0}, "on_each_pair's_order": {"agree": 1, "disagree": 0}, "mean_difference": -62.2, "mean_absolute_difference_as_percent_of_the_mean_size": 29.1, "mean_absolute_difference_in_changes_between_members_as_percent_of_their_mean_size": 21.9}, "LDA against r²SCAN+rVV10": {"on_each_member's_sign": {"agree": 2, "disagree": 0}, "on_each_pair's_order": {"agree": 1, "disagree": 0}, "mean_difference": -84.0, "mean_absolute_difference_as_percent_of_the_mean_size": 39.3, "mean_absolute_difference_in_changes_between_members_as_percent_of_their_mean_size": 9.1}, "one-shot HSE06 against r²SCAN+rVV10": {"on_each_member's_sign": {"agree": 2, "disagree": 0}, "on_each_pair's_order": {"agree": 1, "disagree": 0}, "mean_difference": -33.0, "mean_absolute_difference_as_percent_of_the_mean_size": 15.9, "mean_absolute_difference_in_changes_between_members_as_percent_of_their_mean_size": 30.3}}}, {"quantity": "the energy of the change from the bare film, against free NH3 at 0 K, in eV for each (NH3 taken up)", "methods_and_checks": ["Single points, in VASP unless another code is named, on r²SCAN+rVV10 structures that the learned potential PET-MAD searched, at 0 K with static nuclei. One-shot HSE06 is HSE06's energy and levels on r²SCAN+rVV10's orbitals, without self-consistency. r²SCAN+rVV10's adsorption energies of water, with no vibrations, against 10 heats measured on oxides' powders: 39% off on average (our mark is 25%), and 10 are too large in size; the changes between them are 59% off (mark 50%), and 26 of 33 go the right way. This missed our marks. r²SCAN+rVV10's adsorption energies of water and ammonia, with no vibrations, against 6 from thermal desorption off single faces of TiO2 and MgO: 24% off on average (our mark is 25%), and 5 are too large in size; the changes between them are 40% off (mark 50%), and 6 of 6 go the right way. This met our marks. r²SCAN+rVV10's surface energies with water, against 7 measured on powders: 62% off on average (our mark is 25%), and 0 are too large in size; the changes between them are 92% off (mark 50%), and 13 of 17 go the right way. This missed our marks. A search with twice the effort, from another seed, found a lower form, by over 0.02 J/m², in 3 of 34 films with an ending or moved ions that keep their phase. The largest gain was 0.09 J/m², or 8% of their mean surface energy. The records give the forms so found, but a film with no such start may have missed as much."], "members": [{"member": "1 × (NH3 taken up) on each face", "r²SCAN+rVV10": -1.508, "r²SCAN": -1.354, "PBEsol": -1.387, "LDA": -1.741, "one-shot HSE06": -1.228}, {"member": "3 × (NH3 taken up) on each face", "note": "Some of its molecules are on no cation, and its levels depend on how those are turned, so they aren't compared.", "r²SCAN+rVV10": -1.102, "r²SCAN": -0.949, "PBEsol": -0.93, "LDA": -1.234, "one-shot HSE06": -0.827}], "agreement": {"margin": 0.03, "all methods": {"on_each_member's_sign": {"agree": 2, "disagree": 0}, "on_each_pair's_order": {"agree": 1, "disagree": 0}}, "r²SCAN against r²SCAN+rVV10": {"on_each_member's_sign": {"agree": 2, "disagree": 0}, "on_each_pair's_order": {"agree": 1, "disagree": 0}, "mean_difference": 0.154, "mean_absolute_difference_as_percent_of_the_mean_size": 11.8, "mean_absolute_difference_in_changes_between_members_as_percent_of_their_mean_size": 0.2}, "PBEsol against r²SCAN+rVV10": {"on_each_member's_sign": {"agree": 2, "disagree": 0}, "on_each_pair's_order": {"agree": 1, "disagree": 0}, "mean_difference": 0.147, "mean_absolute_difference_as_percent_of_the_mean_size": 11.2, "mean_absolute_difference_in_changes_between_members_as_percent_of_their_mean_size": 12.6}, "LDA against r²SCAN+rVV10": {"on_each_member's_sign": {"agree": 2, "disagree": 0}, "on_each_pair's_order": {"agree": 1, "disagree": 0}, "mean_difference": -0.182, "mean_absolute_difference_as_percent_of_the_mean_size": 14.0, "mean_absolute_difference_in_changes_between_members_as_percent_of_their_mean_size": 24.9}, "one-shot HSE06 against r²SCAN+rVV10": {"on_each_member's_sign": {"agree": 2, "disagree": 0}, "on_each_pair's_order": {"agree": 1, "disagree": 0}, "mean_difference": 0.278, "mean_absolute_difference_as_percent_of_the_mean_size": 21.3, "mean_absolute_difference_in_changes_between_members_as_percent_of_their_mean_size": 1.2}}}, {"quantity": "the mean surface energy of its two faces, against free HF and H2O at 0 K, in J/m²", "methods_and_checks": ["Single points, in VASP unless another code is named, on r²SCAN+rVV10 structures that the learned potential PET-MAD searched, at 0 K with static nuclei. One-shot HSE06 is HSE06's energy and levels on r²SCAN+rVV10's orbitals, without self-consistency. It hasn't been checked against measurements. A search with twice the effort, from another seed, found a lower form, by over 0.02 J/m², in 3 of 34 films with an ending or moved ions that keep their phase. The largest gain was 0.09 J/m², or 8% of their mean surface energy. The records give the forms so found, but a film with no such start may have missed as much."], "members": [{"member": "1 × (O replaced by 2 F) on each face", "r²SCAN+rVV10": 0.531, "r²SCAN": 0.327, "PBEsol": 0.313, "LDA": 0.431, "one-shot HSE06": 0.259}, {"member": "2 × (O replaced by 2 F) on each face", "r²SCAN+rVV10": -0.253, "r²SCAN": -0.429, "PBEsol": -0.344, "LDA": -0.318, "one-shot HSE06": -0.407}, {"member": "3 × (O replaced by 2 F) on each face", "note": "It lies on another cut of the crystal than the one that breaks the fewest bonds, on which it ended higher or left its phase. Its cut leaves part of a rumpled layer on each face, so each of its layers here joins parts of two. Like films may lie on either cut, and a difference between them can be mainly due to that. The bare film that its change counts from lies on another cut of the crystal, so that change includes rearranging the film from one cut to the other. Its cut leaves two unlike faces.", "r²SCAN+rVV10": -0.898, "r²SCAN": -1.054, "PBEsol": -0.854, "LDA": -0.937, "one-shot HSE06": -0.934}], "agreement": {"margin": 0.02, "all methods": {"on_each_member's_sign": {"agree": 3, "disagree": 0}, "on_each_pair's_order": {"agree": 3, "disagree": 0}}, "r²SCAN against r²SCAN+rVV10": {"on_each_member's_sign": {"agree": 3, "disagree": 0}, "on_each_pair's_order": {"agree": 3, "disagree": 0}, "mean_difference": -0.179, "mean_absolute_difference_as_percent_of_the_mean_size": 31.9, "mean_absolute_difference_in_changes_between_members_as_percent_of_their_mean_size": 3.4}, "PBEsol against r²SCAN+rVV10": {"on_each_member's_sign": {"agree": 3, "disagree": 0}, "on_each_pair's_order": {"agree": 3, "disagree": 0}, "mean_difference": -0.0883, "mean_absolute_difference_as_percent_of_the_mean_size": 21.0, "mean_absolute_difference_in_changes_between_members_as_percent_of_their_mean_size": 18.3}, "LDA against r²SCAN+rVV10": {"on_each_member's_sign": {"agree": 3, "disagree": 0}, "on_each_pair's_order": {"agree": 3, "disagree": 0}, "mean_difference": -0.068, "mean_absolute_difference_as_percent_of_the_mean_size": 12.1, "mean_absolute_difference_in_changes_between_members_as_percent_of_their_mean_size": 4.3}, "one-shot HSE06 against r²SCAN+rVV10": {"on_each_member's_sign": {"agree": 3, "disagree": 0}, "on_each_pair's_order": {"agree": 3, "disagree": 0}, "mean_difference": -0.154, "mean_absolute_difference_as_percent_of_the_mean_size": 27.5, "mean_absolute_difference_in_changes_between_members_as_percent_of_their_mean_size": 16.5}}}, {"quantity": "the film's energy over the compound's usual crystal, against free HF and H2O at 0 K, in meV per cation", "methods_and_checks": ["Single points, in VASP unless another code is named, on r²SCAN+rVV10 structures that the learned potential PET-MAD searched, at 0 K with static nuclei. One-shot HSE06 is HSE06's energy and levels on r²SCAN+rVV10's orbitals, without self-consistency. It hasn't been checked against measurements. A search with twice the effort, from another seed, found a lower form, by over 0.02 J/m², in 3 of 34 films with an ending or moved ions that keep their phase. The largest gain was 0.09 J/m², or 8% of their mean surface energy. The records give the forms so found, but a film with no such start may have missed as much."], "members": [{"member": "1 × (O replaced by 2 F) on each face", "r²SCAN+rVV10": 159.6, "r²SCAN": 98.3, "PBEsol": 94.1, "LDA": 129.5, "one-shot HSE06": 77.9}, {"member": "2 × (O replaced by 2 F) on each face", "r²SCAN+rVV10": -76.1, "r²SCAN": -129.1, "PBEsol": -103.5, "LDA": -95.6, "one-shot HSE06": -122.5}, {"member": "3 × (O replaced by 2 F) on each face", "note": "It lies on another cut of the crystal than the one that breaks the fewest bonds, on which it ended higher or left its phase. Its cut leaves part of a rumpled layer on each face, so each of its layers here joins parts of two. Like films may lie on either cut, and a difference between them can be mainly due to that. The bare film that its change counts from lies on another cut of the crystal, so that change includes rearranging the film from one cut to the other. Its cut leaves two unlike faces.", "r²SCAN+rVV10": -269.9, "r²SCAN": -316.9, "PBEsol": -256.8, "LDA": -281.6, "one-shot HSE06": -280.9}], "agreement": {"margin": 3.0, "all methods": {"on_each_member's_sign": {"agree": 3, "disagree": 0}, "on_each_pair's_order": {"agree": 3, "disagree": 0}}, "r²SCAN against r²SCAN+rVV10": {"on_each_member's_sign": {"agree": 3, "disagree": 0}, "on_each_pair's_order": {"agree": 3, "disagree": 0}, "mean_difference": -53.8, "mean_absolute_difference_as_percent_of_the_mean_size": 31.9, "mean_absolute_difference_in_changes_between_members_as_percent_of_their_mean_size": 3.3}, "PBEsol against r²SCAN+rVV10": {"on_each_member's_sign": {"agree": 3, "disagree": 0}, "on_each_pair's_order": {"agree": 3, "disagree": 0}, "mean_difference": -26.6, "mean_absolute_difference_as_percent_of_the_mean_size": 21.0, "mean_absolute_difference_in_changes_between_members_as_percent_of_their_mean_size": 18.3}, "LDA against r²SCAN+rVV10": {"on_each_member's_sign": {"agree": 3, "disagree": 0}, "on_each_pair's_order": {"agree": 3, "disagree": 0}, "mean_difference": -20.4, "mean_absolute_difference_as_percent_of_the_mean_size": 12.1, "mean_absolute_difference_in_changes_between_members_as_percent_of_their_mean_size": 4.3}, "one-shot HSE06 against r²SCAN+rVV10": {"on_each_member's_sign": {"agree": 3, "disagree": 0}, "on_each_pair's_order": {"agree": 3, "disagree": 0}, "mean_difference": -46.4, "mean_absolute_difference_as_percent_of_the_mean_size": 27.5, "mean_absolute_difference_in_changes_between_members_as_percent_of_their_mean_size": 16.5}}}, {"quantity": "the energy of the change from the bare film, against free HF and H2O at 0 K, in eV for each (O replaced by 2 F)", "methods_and_checks": ["Single points, in VASP unless another code is named, on r²SCAN+rVV10 structures that the learned potential PET-MAD searched, at 0 K with static nuclei. One-shot HSE06 is HSE06's energy and levels on r²SCAN+rVV10's orbitals, without self-consistency. It hasn't been checked against measurements. A search with twice the effort, from another seed, found a lower form, by over 0.02 J/m², in 3 of 34 films with an ending or moved ions that keep their phase. The largest gain was 0.09 J/m², or 8% of their mean surface energy. The records give the forms so found, but a film with no such start may have missed as much."], "members": [{"member": "1 × (O replaced by 2 F) on each face", "r²SCAN+rVV10": -2.84, "r²SCAN": -2.802, "PBEsol": -2.549, "LDA": -2.724, "one-shot HSE06": -2.679}, {"member": "2 × (O replaced by 2 F) on each face", "r²SCAN+rVV10": -2.363, "r²SCAN": -2.311, "PBEsol": -2.065, "LDA": -2.263, "one-shot HSE06": -2.141}, {"member": "3 × (O replaced by 2 F) on each face", "note": "It lies on another cut of the crystal than the one that breaks the fewest bonds, on which it ended higher or left its phase. Its cut leaves part of a rumpled layer on each face, so each of its layers here joins parts of two. Like films may lie on either cut, and a difference between them can be mainly due to that. The bare film that its change counts from lies on another cut of the crystal, so that change includes rearranging the film from one cut to the other. Its cut leaves two unlike faces.", "r²SCAN+rVV10": -2.092, "r²SCAN": -2.041, "PBEsol": -1.785, "LDA": -2.004, "one-shot HSE06": -1.849}], "agreement": {"margin": 0.03, "all methods": {"on_each_member's_sign": {"agree": 3, "disagree": 0}, "on_each_pair's_order": {"agree": 3, "disagree": 0}}, "r²SCAN against r²SCAN+rVV10": {"on_each_member's_sign": {"agree": 3, "disagree": 0}, "on_each_pair's_order": {"agree": 3, "disagree": 0}, "mean_difference": 0.047, "mean_absolute_difference_as_percent_of_the_mean_size": 1.9, "mean_absolute_difference_in_changes_between_members_as_percent_of_their_mean_size": 1.9}, "PBEsol against r²SCAN+rVV10": {"on_each_member's_sign": {"agree": 3, "disagree": 0}, "on_each_pair's_order": {"agree": 3, "disagree": 0}, "mean_difference": 0.299, "mean_absolute_difference_as_percent_of_the_mean_size": 12.3, "mean_absolute_difference_in_changes_between_members_as_percent_of_their_mean_size": 2.1}, "LDA against r²SCAN+rVV10": {"on_each_member's_sign": {"agree": 3, "disagree": 0}, "on_each_pair's_order": {"agree": 3, "disagree": 0}, "mean_difference": 0.101, "mean_absolute_difference_as_percent_of_the_mean_size": 4.2, "mean_absolute_difference_in_changes_between_members_as_percent_of_their_mean_size": 3.7}, "one-shot HSE06 against r²SCAN+rVV10": {"on_each_member's_sign": {"agree": 3, "disagree": 0}, "on_each_pair's_order": {"agree": 3, "disagree": 0}, "mean_difference": 0.209, "mean_absolute_difference_as_percent_of_the_mean_size": 8.6, "mean_absolute_difference_in_changes_between_members_as_percent_of_their_mean_size": 11.0}}}, {"quantity": "the mean surface energy of its two faces, against free NH3 and H2O at 0 K, in J/m²", "methods_and_checks": ["Single points, in VASP unless another code is named, on r²SCAN+rVV10 structures that the learned potential PET-MAD searched, at 0 K with static nuclei. One-shot HSE06 is HSE06's energy and levels on r²SCAN+rVV10's orbitals, without self-consistency. It hasn't been checked against measurements. A search with twice the effort, from another seed, found a lower form, by over 0.02 J/m², in 3 of 34 films with an ending or moved ions that keep their phase. The largest gain was 0.09 J/m², or 8% of their mean surface energy. The records give the forms so found, but a film with no such start may have missed as much."], "members": [{"member": "1 × (O replaced by NH) on each face", "r²SCAN+rVV10": 2.21, "r²SCAN": 2.003, "PBEsol": 1.835, "LDA": 2.019, "one-shot HSE06": 1.85, "HSE06": 1.849}, {"member": "3 × (O replaced by NH) on each face", "r²SCAN+rVV10": 3.106, "r²SCAN": 2.933, "PBEsol": 2.663, "LDA": 2.855, "one-shot HSE06": 2.727, "HSE06": 2.727}, {"member": "1 × (3 O replaced by 2 N) on each face", "r²SCAN+rVV10": 3.793, "r²SCAN": 3.525, "PBEsol": 3.22, "LDA": 3.627, "one-shot HSE06": 3.232, "HSE06": 3.234}], "agreement": {"margin": 0.02, "all methods": {"on_each_member's_sign": {"agree": 3, "disagree": 0}, "on_each_pair's_order": {"agree": 3, "disagree": 0}}, "r²SCAN against r²SCAN+rVV10": {"on_each_member's_sign": {"agree": 3, "disagree": 0}, "on_each_pair's_order": {"agree": 3, "disagree": 0}, "mean_difference": -0.216, "mean_absolute_difference_as_percent_of_the_mean_size": 7.1, "mean_absolute_difference_in_changes_between_members_as_percent_of_their_mean_size": 6.0}, "PBEsol against r²SCAN+rVV10": {"on_each_member's_sign": {"agree": 3, "disagree": 0}, "on_each_pair's_order": {"agree": 3, "disagree": 0}, "mean_difference": -0.464, "mean_absolute_difference_as_percent_of_the_mean_size": 15.3, "mean_absolute_difference_in_changes_between_members_as_percent_of_their_mean_size": 12.5}, "LDA against r²SCAN+rVV10": {"on_each_member's_sign": {"agree": 3, "disagree": 0}, "on_each_pair's_order": {"agree": 3, "disagree": 0}, "mean_difference": -0.203, "mean_absolute_difference_as_percent_of_the_mean_size": 6.7, "mean_absolute_difference_in_changes_between_members_as_percent_of_their_mean_size": 5.4}, "one-shot HSE06 against r²SCAN+rVV10": {"on_each_member's_sign": {"agree": 3, "disagree": 0}, "on_each_pair's_order": {"agree": 3, "disagree": 0}, "mean_difference": -0.433, "mean_absolute_difference_as_percent_of_the_mean_size": 14.3, "mean_absolute_difference_in_changes_between_members_as_percent_of_their_mean_size": 12.7}, "HSE06 against r²SCAN+rVV10": {"on_each_member's_sign": {"agree": 3, "disagree": 0}, "on_each_pair's_order": {"agree": 3, "disagree": 0}, "mean_difference": -0.433, "mean_absolute_difference_as_percent_of_the_mean_size": 14.3, "mean_absolute_difference_in_changes_between_members_as_percent_of_their_mean_size": 12.5}}}, {"quantity": "the film's energy over the compound's usual crystal, against free NH3 and H2O at 0 K, in meV per cation", "methods_and_checks": ["Single points, in VASP unless another code is named, on r²SCAN+rVV10 structures that the learned potential PET-MAD searched, at 0 K with static nuclei. One-shot HSE06 is HSE06's energy and levels on r²SCAN+rVV10's orbitals, without self-consistency. It hasn't been checked against measurements. A search with twice the effort, from another seed, found a lower form, by over 0.02 J/m², in 3 of 34 films with an ending or moved ions that keep their phase. The largest gain was 0.09 J/m², or 8% of their mean surface energy. The records give the forms so found, but a film with no such start may have missed as much."], "members": [{"member": "1 × (O replaced by NH) on each face", "r²SCAN+rVV10": 664.4, "r²SCAN": 602.3, "PBEsol": 551.7, "LDA": 607.2, "one-shot HSE06": 556.3, "HSE06": 555.9}, {"member": "3 × (O replaced by NH) on each face", "r²SCAN+rVV10": 933.7, "r²SCAN": 881.8, "PBEsol": 800.6, "LDA": 858.4, "one-shot HSE06": 819.9, "HSE06": 820.0}, {"member": "1 × (3 O replaced by 2 N) on each face", "r²SCAN+rVV10": 1140.3, "r²SCAN": 1059.7, "PBEsol": 968.0, "LDA": 1090.5, "one-shot HSE06": 971.7, "HSE06": 972.3}], "agreement": {"margin": 3.0, "all methods": {"on_each_member's_sign": {"agree": 3, "disagree": 0}, "on_each_pair's_order": {"agree": 3, "disagree": 0}}, "r²SCAN against r²SCAN+rVV10": {"on_each_member's_sign": {"agree": 3, "disagree": 0}, "on_each_pair's_order": {"agree": 3, "disagree": 0}, "mean_difference": -64.9, "mean_absolute_difference_as_percent_of_the_mean_size": 7.1, "mean_absolute_difference_in_changes_between_members_as_percent_of_their_mean_size": 6.0}, "PBEsol against r²SCAN+rVV10": {"on_each_member's_sign": {"agree": 3, "disagree": 0}, "on_each_pair's_order": {"agree": 3, "disagree": 0}, "mean_difference": -139.0, "mean_absolute_difference_as_percent_of_the_mean_size": 15.3, "mean_absolute_difference_in_changes_between_members_as_percent_of_their_mean_size": 12.5}, "LDA against r²SCAN+rVV10": {"on_each_member's_sign": {"agree": 3, "disagree": 0}, "on_each_pair's_order": {"agree": 3, "disagree": 0}, "mean_difference": -60.8, "mean_absolute_difference_as_percent_of_the_mean_size": 6.7, "mean_absolute_difference_in_changes_between_members_as_percent_of_their_mean_size": 5.4}, "one-shot HSE06 against r²SCAN+rVV10": {"on_each_member's_sign": {"agree": 3, "disagree": 0}, "on_each_pair's_order": {"agree": 3, "disagree": 0}, "mean_difference": -130.0, "mean_absolute_difference_as_percent_of_the_mean_size": 14.3, "mean_absolute_difference_in_changes_between_members_as_percent_of_their_mean_size": 12.7}, "HSE06 against r²SCAN+rVV10": {"on_each_member's_sign": {"agree": 3, "disagree": 0}, "on_each_pair's_order": {"agree": 3, "disagree": 0}, "mean_difference": -130.0, "mean_absolute_difference_as_percent_of_the_mean_size": 14.2, "mean_absolute_difference_in_changes_between_members_as_percent_of_their_mean_size": 12.5}}}, {"quantity": "the energy of the change from the bare film, against free NH3 and H2O at 0 K, in eV for each (O replaced by NH)", "methods_and_checks": ["Single points, in VASP unless another code is named, on r²SCAN+rVV10 structures that the learned potential PET-MAD searched, at 0 K with static nuclei. One-shot HSE06 is HSE06's energy and levels on r²SCAN+rVV10's orbitals, without self-consistency. It hasn't been checked against measurements. A search with twice the effort, from another seed, found a lower form, by over 0.02 J/m², in 3 of 34 films with an ending or moved ions that keep their phase. The largest gain was 0.09 J/m², or 8% of their mean surface energy. The records give the forms so found, but a film with no such start may have missed as much."], "members": [{"member": "1 × (O replaced by NH) on each face", "r²SCAN+rVV10": 1.198, "r²SCAN": 1.23, "PBEsol": 1.112, "LDA": 1.097, "one-shot HSE06": 1.149, "HSE06": 1.15}, {"member": "3 × (O replaced by NH) on each face", "r²SCAN+rVV10": 1.118, "r²SCAN": 1.155, "PBEsol": 1.034, "LDA": 1.036, "one-shot HSE06": 1.086, "HSE06": 1.088}], "agreement": {"margin": 0.03, "all methods": {"on_each_member's_sign": {"agree": 2, "disagree": 0}, "on_each_pair's_order": {"agree": 1, "disagree": 0}}, "r²SCAN against r²SCAN+rVV10": {"on_each_member's_sign": {"agree": 2, "disagree": 0}, "on_each_pair's_order": {"agree": 1, "disagree": 0}, "mean_difference": 0.0345, "mean_absolute_difference_as_percent_of_the_mean_size": 3.0, "mean_absolute_difference_in_changes_between_members_as_percent_of_their_mean_size": 6.2}, "PBEsol against r²SCAN+rVV10": {"on_each_member's_sign": {"agree": 2, "disagree": 0}, "on_each_pair's_order": {"agree": 1, "disagree": 0}, "mean_difference": -0.085, "mean_absolute_difference_as_percent_of_the_mean_size": 7.3, "mean_absolute_difference_in_changes_between_members_as_percent_of_their_mean_size": 2.5}, "LDA against r²SCAN+rVV10": {"on_each_member's_sign": {"agree": 2, "disagree": 0}, "on_each_pair's_order": {"agree": 1, "disagree": 0}, "mean_difference": -0.0915, "mean_absolute_difference_as_percent_of_the_mean_size": 7.9, "mean_absolute_difference_in_changes_between_members_as_percent_of_their_mean_size": 23.7}, "one-shot HSE06 against r²SCAN+rVV10": {"on_each_member's_sign": {"agree": 2, "disagree": 0}, "on_each_pair's_order": {"agree": 1, "disagree": 0}, "mean_difference": -0.0405, "mean_absolute_difference_as_percent_of_the_mean_size": 3.5, "mean_absolute_difference_in_changes_between_members_as_percent_of_their_mean_size": 21.2}, "HSE06 against r²SCAN+rVV10": {"on_each_member's_sign": {"agree": 2, "disagree": 0}, "on_each_pair's_order": {"agree": 1, "disagree": 0}, "mean_difference": -0.039, "mean_absolute_difference_as_percent_of_the_mean_size": 3.4, "mean_absolute_difference_in_changes_between_members_as_percent_of_their_mean_size": 22.5}}}, {"quantity": "the mean surface energy of its two faces, against free O2 at 0 K, in J/m²", "methods_and_checks": ["Single points, in VASP unless another code is named, on r²SCAN+rVV10 structures that the learned potential PET-MAD searched, at 0 K with static nuclei. One-shot HSE06 is HSE06's energy and levels on r²SCAN+rVV10's orbitals, without self-consistency. It hasn't been checked against measurements. A search with twice the effort, from another seed, found a lower form, by over 0.02 J/m², in 3 of 34 films with an ending or moved ions that keep their phase. The largest gain was 0.09 J/m², or 8% of their mean surface energy. The records give the forms so found, but a film with no such start may have missed as much."], "members": [{"member": "1 × (O added as a peroxide) on each face", "r²SCAN+rVV10": 1.747, "r²SCAN": 1.577, "PBEsol": 1.418, "LDA": 1.484, "one-shot HSE06": 1.536, "HSE06": 1.53}, {"member": "3 × (O added as a peroxide) on each face", "r²SCAN+rVV10": 2.237, "r²SCAN": 2.161, "PBEsol": 1.844, "LDA": 1.651, "one-shot HSE06": 2.221}], "agreement": {"margin": 0.02, "all methods": {"on_each_member's_sign": {"agree": 2, "disagree": 0}, "on_each_pair's_order": {"agree": 1, "disagree": 0}}, "r²SCAN against r²SCAN+rVV10": {"on_each_member's_sign": {"agree": 2, "disagree": 0}, "on_each_pair's_order": {"agree": 1, "disagree": 0}, "mean_difference": -0.123, "mean_absolute_difference_as_percent_of_the_mean_size": 6.2, "mean_absolute_difference_in_changes_between_members_as_percent_of_their_mean_size": 19.2}, "PBEsol against r²SCAN+rVV10": {"on_each_member's_sign": {"agree": 2, "disagree": 0}, "on_each_pair's_order": {"agree": 1, "disagree": 0}, "mean_difference": -0.361, "mean_absolute_difference_as_percent_of_the_mean_size": 18.1, "mean_absolute_difference_in_changes_between_members_as_percent_of_their_mean_size": 13.1}, "LDA against r²SCAN+rVV10": {"on_each_member's_sign": {"agree": 2, "disagree": 0}, "on_each_pair's_order": {"agree": 1, "disagree": 0}, "mean_difference": -0.425, "mean_absolute_difference_as_percent_of_the_mean_size": 21.3, "mean_absolute_difference_in_changes_between_members_as_percent_of_their_mean_size": 65.9}, "one-shot HSE06 against r²SCAN+rVV10": {"on_each_member's_sign": {"agree": 2, "disagree": 0}, "on_each_pair's_order": {"agree": 1, "disagree": 0}, "mean_difference": -0.114, "mean_absolute_difference_as_percent_of_the_mean_size": 5.7, "mean_absolute_difference_in_changes_between_members_as_percent_of_their_mean_size": 39.8}}}, {"quantity": "the film's energy over the compound's usual crystal, against free O2 at 0 K, in meV per cation", "methods_and_checks": ["Single points, in VASP unless another code is named, on r²SCAN+rVV10 structures that the learned potential PET-MAD searched, at 0 K with static nuclei. One-shot HSE06 is HSE06's energy and levels on r²SCAN+rVV10's orbitals, without self-consistency. It hasn't been checked against measurements. A search with twice the effort, from another seed, found a lower form, by over 0.02 J/m², in 3 of 34 films with an ending or moved ions that keep their phase. The largest gain was 0.09 J/m², or 8% of their mean surface energy. The records give the forms so found, but a film with no such start may have missed as much."], "members": [{"member": "1 × (O added as a peroxide) on each face", "r²SCAN+rVV10": 525.2, "r²SCAN": 474.2, "PBEsol": 426.3, "LDA": 446.3, "one-shot HSE06": 461.7, "HSE06": 459.9}, {"member": "3 × (O added as a peroxide) on each face", "r²SCAN+rVV10": 672.6, "r²SCAN": 649.7, "PBEsol": 554.5, "LDA": 496.3, "one-shot HSE06": 667.7}], "agreement": {"margin": 3.0, "all methods": {"on_each_member's_sign": {"agree": 2, "disagree": 0}, "on_each_pair's_order": {"agree": 1, "disagree": 0}}, "r²SCAN against r²SCAN+rVV10": {"on_each_member's_sign": {"agree": 2, "disagree": 0}, "on_each_pair's_order": {"agree": 1, "disagree": 0}, "mean_difference": -37.0, "mean_absolute_difference_as_percent_of_the_mean_size": 6.2, "mean_absolute_difference_in_changes_between_members_as_percent_of_their_mean_size": 19.1}, "PBEsol against r²SCAN+rVV10": {"on_each_member's_sign": {"agree": 2, "disagree": 0}, "on_each_pair's_order": {"agree": 1, "disagree": 0}, "mean_difference": -109.0, "mean_absolute_difference_as_percent_of_the_mean_size": 18.1, "mean_absolute_difference_in_changes_between_members_as_percent_of_their_mean_size": 13.0}, "LDA against r²SCAN+rVV10": {"on_each_member's_sign": {"agree": 2, "disagree": 0}, "on_each_pair's_order": {"agree": 1, "disagree": 0}, "mean_difference": -128.0, "mean_absolute_difference_as_percent_of_the_mean_size": 21.3, "mean_absolute_difference_in_changes_between_members_as_percent_of_their_mean_size": 66.1}, "one-shot HSE06 against r²SCAN+rVV10": {"on_each_member's_sign": {"agree": 2, "disagree": 0}, "on_each_pair's_order": {"agree": 1, "disagree": 0}, "mean_difference": -34.2, "mean_absolute_difference_as_percent_of_the_mean_size": 5.7, "mean_absolute_difference_in_changes_between_members_as_percent_of_their_mean_size": 39.8}}}, {"quantity": "the energy of the change from the bare film, against free O2 at 0 K, in eV for each (O added as a peroxide)", "methods_and_checks": ["Single points, in VASP unless another code is named, on r²SCAN+rVV10 structures that the learned potential PET-MAD searched, at 0 K with static nuclei. One-shot HSE06 is HSE06's energy and levels on r²SCAN+rVV10's orbitals, without self-consistency. It hasn't been checked against measurements. A search with twice the effort, from another seed, found a lower form, by over 0.02 J/m², in 3 of 34 films with an ending or moved ions that keep their phase. The largest gain was 0.09 J/m², or 8% of their mean surface energy. The records give the forms so found, but a film with no such start may have missed as much."], "members": [{"member": "1 × (O added as a peroxide) on each face", "r²SCAN+rVV10": 0.085, "r²SCAN": 0.205, "PBEsol": 0.108, "LDA": -0.19, "one-shot HSE06": 0.392, "HSE06": 0.382}, {"member": "3 × (O added as a peroxide) on each face", "r²SCAN+rVV10": 0.421, "r²SCAN": 0.536, "PBEsol": 0.378, "LDA": 0.07, "one-shot HSE06": 0.68}], "agreement": {"margin": 0.03, "all methods": {"on_each_member's_sign": {"agree": 1, "disagree": 1}, "on_each_pair's_order": {"agree": 1, "disagree": 0}}, "r²SCAN against r²SCAN+rVV10": {"on_each_member's_sign": {"agree": 2, "disagree": 0}, "on_each_pair's_order": {"agree": 1, "disagree": 0}, "mean_difference": 0.118, "mean_absolute_difference_as_percent_of_the_mean_size": 46.4, "mean_absolute_difference_in_changes_between_members_as_percent_of_their_mean_size": 1.5}, "PBEsol against r²SCAN+rVV10": {"on_each_member's_sign": {"agree": 2, "disagree": 0}, "on_each_pair's_order": {"agree": 1, "disagree": 0}, "mean_difference": -0.01, "mean_absolute_difference_as_percent_of_the_mean_size": 13.0, "mean_absolute_difference_in_changes_between_members_as_percent_of_their_mean_size": 19.6}, "LDA against r²SCAN+rVV10": {"on_each_member's_sign": {"agree": 1, "disagree": 1}, "on_each_pair's_order": {"agree": 1, "disagree": 0}, "mean_difference": -0.313, "mean_absolute_difference_as_percent_of_the_mean_size": 123.7, "mean_absolute_difference_in_changes_between_members_as_percent_of_their_mean_size": 22.6}, "one-shot HSE06 against r²SCAN+rVV10": {"on_each_member's_sign": {"agree": 2, "disagree": 0}, "on_each_pair's_order": {"agree": 1, "disagree": 0}, "mean_difference": 0.283, "mean_absolute_difference_as_percent_of_the_mean_size": 111.9, "mean_absolute_difference_in_changes_between_members_as_percent_of_their_mean_size": 14.3}}}]}